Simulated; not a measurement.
{"formula": "InVO4", "space_group": "Cmcm", "property": "the elastic constants, and the bulk, shear and Young's moduli, in a hybrid", "method": {"name": "small strains in a hybrid, starting from the crystal as relaxed in r²SCAN0", "program": "dft", "run_in": "r²SCAN0", "as_run": ["The DFT code strained the relaxed crystal in r²SCAN0. Its stresses are corrected for a coarse k-mesh by runs of r²SCAN."], "by_quantity": ["bulk modulus: r²SCAN0, Hill's mean"], "in_general": "The crystal is strained slightly along each independent direction, in the hybrid that relaxed it and its own magnetic order. Each cell's atoms are relaxed on a coarse k-mesh, and r²SCAN's change of stress on a fine one corrects for that, except in a magnetic or correlated insulator, or where a strain nearly closes r²SCAN's gap. The moduli are Hill's means at 0 K. The DFT code relaxes the crystal and each strained cell's atoms, and gives the stresses. Our own scripts combine them and fit the constants."}, "notes": ["The DFT code strained the relaxed crystal in r²SCAN0. Its stresses are corrected for a coarse k-mesh by runs of r²SCAN."], "values": {"bulk_modulus_in_GPa": 96, "shear_modulus_in_GPa": 49, "Young's_modulus_in_GPa": 126}, "structure": {"cell": {"a": 5.699, "b": 8.478, "c": 6.604}, "sites": [["In", "4a", 0, 0, 0], ["V", "4c", 0, 0.3592, 0.25], ["O", "8f", 0, 0.2476, 0.0476], ["O", "8g", 0.2431, 0.9737, 0.25]], "relaxed_in": "r²SCAN0", "starting_structure": "a measured one from the Crystallography Open Database"}, "notes_on_the_results": {"notes": ["Elastic constants in GPa (atoms relaxed under strains of about 1%, x along a and y in the plane of a and b): C₁₁ = 236, C₁₂ = 76.2, C₁₃ = 84.5, C₂₂ = 114, C₂₃ = 46.5, C₃₃ = 163, C₄₄ = 54.0, C₅₅ = 57.2, C₆₆ = 39.9.", "A polycrystal, by Hill's mean: bulk modulus 96.0 GPa, shear modulus 49.3 GPa, Young's modulus 126 GPa, Poisson's ratio 0.28.", "Held at the hybrid's lattice and not its own, and with its atoms relaxed, r²SCAN gives a bulk modulus of 92.4 GPa and a shear modulus of 45.5 GPa."]}, "run_times": {"this_calculation": ["r²SCAN relaxation in a fixed cell for the elastic constants, 7 runs (12 atoms, 128 k-points): from 7 s to 10 s (both of those: 5 steps) on 16 vCPUs, summing to 58 s.", "r²SCAN0 relaxation in a fixed cell for the elastic constants, 6 runs (12 atoms, 3×3×3 k-mesh): from 10 s to 28 s (both of those: 4 steps) on 16 vCPUs, summing to 99 s.", "r²SCAN single point for the elastic constants, 12 runs (12 atoms): from 6 s (3×3×3 k-mesh) to 15 s (128 k-points) on 4 vCPUs (Intel Xeon), summing to 1.9 min.", "Together these used 49 vCPU-minutes."]}}